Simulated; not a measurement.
{"material": "P6₃/mcm Ti₅Si₃(0001) on Fm-3m Ir(111)", "family": "joints between two conductors", "design": {"substrate": "Ir", "film": "Ti5Si3", "fit": 1}, "method": "One abrupt interface between two stoichiometric slabs in vacuum, at 0 K, with the film strained to the substrate. Indices are on the axes of each space group's standard setting. Each crystal was relaxed beforehand in r²SCAN+rVV10 in VASP. The learned potential PET-MAD ranked its faces and endings, and with D3 chose the arrangement, and but for magnetic metals and some other magnets set the film's thinning and inner displacements and each slab's far face, which DFT holds as they are. r²SCAN+rVV10 in our DFT code (PAW, 480 eV, dipole correction) relaxed up to 6 Å on each side of the interface, and the same atoms of each slab alone, for up to three pairs of endings. The values are those of the pair with the highest work of separation less the cost of its two cuts, which is the potential's less what the bare slabs gain in DFT.", "check_against_measurements": {"summary": "The works were compared with published values for 30 pairs. The 6 pairs of solid elements, whose values rest on estimated surface energies, were 0.27 J/m² off (root mean square), but the 24 of a metal on a carbide, nitride or boride, mostly measured as liquid drops and then raised by 28% (the median by which the solid metals' calculated surface energies exceed their liquids' measured surface tensions), were 1.3 J/m² too high on average, and their differences hardly beat predicting none (1.15 against 1.26 J/m²). The work functions of 41 faces, nearly all of elements, were 0.31 eV off, and 0.11 eV too low on average. Works between other compounds, and the distance, are unchecked. About a fifth of the library was added after this comparison: most of its magnets, ordered alloys and semimetals, every crystal of over 24 atoms, and those with Pr, Nd or a noble gas.", "properties": {"work of separation": {"bar": "missed, with an error in a change of 1.18 J/m², against a bar of 0.45 and 1.44 for predicting no change", "least_change_taken_as_resolved": "1.45 J/m²"}, "contact potential": {"bar": "missed, with an error in a change of 0.41 eV, against a bar of 0.30 and 0.82 for predicting no change", "least_change_taken_as_resolved": "0.45 eV"}}}, "warnings": ["Nothing tests how far the two crystals would react in time, or whether this interface could be grown. Other faces, endings or oxygen contents can give very different values."], "caution": "Some of these results are doubtful; see the notes after them.", "substrate": {"formula": "Ir", "space_group": "Fm-3m", "lattice_lengths_A": [3.833, 3.833, 3.833], "face": "(111)", "cells_in_the_ending": 1, "outer_planes_before_relaxing": "Ir, Ir at 2.2 Å", "bare_work_function_eV": 5.62}, "film": {"formula": "Ti5Si3", "space_group": "P6_3/mcm", "lattice_lengths_A": [7.44, 7.44, 5.104], "face": "(0001)", "cells_in_the_ending": 1, "outer_planes_before_relaxing": "Ti, Ti₃Si₃ at 1.3 Å, Ti₂ at 2.6 Å (the cut goes through a plane of Ti₂, and leaves it partly filled, with Ti)", "on_the_relaxed_bare_face": "each element's outermost atom lies at a depth of 0.0 Å for Ti and 1.1 Å for Si", "note": "The lattice lengths are the unstrained crystal's, and the bare levels the strained film's.", "bare_work_function_eV": 3.1}, "fit": "1 cell of Ti₅Si₃(0001) on 7 of Ir(111), with [2-1-10] along [2-31], in 44.5 Å² and 82 atoms; the film is strained by −3.6% and −3.6% in the plane and +1.7% along its normal", "values": {"work_of_separation_J_per_m2": 5.69, "shortest_distance_across_A": 2.41, "contact_potential_eV": -2.52}, "standard_errors": {}, "definitions": {"work_of_separation_J_per_m2": "The energy to part the interface into two relaxed slabs, with the film still strained.", "shortest_distance_across_A": "The shortest distance between an atom of the substrate and one of the film.", "contact_potential_eV": "The film's work function less the substrate's, on the bare faces that join."}, "search": ["the learned potential PET-MAD, with D3's dispersion, relaxed 64 placings of 3 pairs of endings, and has a work of separation of 5.85 J/m² for this one", "Ti₅Si₃ ends, before relaxing and in one cell of its face, in Ti, Ti₃Si₃ at 1.3 Å, Ti₂ at 2.6 Å (the cut goes through a plane of Ti₂, and leaves it partly filled, with Ti)"], "other_endings": ["in the same DFT with Ti₅Si₃ ending in Ti₃Si₃, Ti₂ at 1.3 Å, Ti₃Si₃ at 2.6 Å, which ranks 0.32 J/m² behind: contact potential −1.19 eV and work of separation 5.29 J/m², with a bare work function of 4.43 eV for Ti₅Si₃ and Si–Ir nearest across (its joined cell's furthest atom, of Ir, moved 0.83 Å)", "in the same DFT with Ti₅Si₃ ending in Ti₂, Ti₃Si₃ at 1.3 Å, Ti₂ at 2.6 Å, which ranks 0.91 J/m² behind: contact potential −2.88 eV and work of separation 4.72 J/m², with a bare work function of 2.74 eV for Ti₅Si₃ and Ti–Ir nearest across (its joined cell's furthest atom, of Ir, moved 0.93 Å)"], "bonding": "shortest distance across 2.41 Å (Ti–Ir, the film's atom first); contacts within 1.17 times their covalent radii and 0.7 Å of both atoms' shortest: Ti–Ir 44.9 per nm² at 2.41–2.98 Å, Si–Ir 20.2 per nm² at 2.42–2.87 Å", "structure": {"cell_A": [[-1.355, 7.041, 0.0], [-5.42, -4.694, 0.0], [0.0, 0.0, 38.4]], "symbols": "Ir Ir Ir Ir Ir Ir Ir Ir Ir Ir Ir Ir Ir Ir Ir Ir Ir Ir Ir Ir Ir Ir Ir Ir Ir Ir Ir Ir Ir Ir Ir Ir Ir Ir Ir Ir Ir Ir Ir Ir Ir Ir Ti Ti Ti Ti Si Si Si Ti Ti Ti Ti Ti Si Si Si Ti Ti Ti Ti Ti Si Si Si Ti Ti Ti Ti Ti Si Si Si Ti Ti Ti Ti Ti Si Si Si Ti", "substrate_atoms": 42, "positions_from_the_learned_potential_A": [[-2.71, -1.57, 6.65], [-4.06, -0.78, 8.81], [-4.07, -2.35, 11.02], [-2.71, -1.54, 13.22], [-4.11, -0.78, 15.38], [-4.05, -2.35, 19.02], [-4.06, 0.78, 6.65], [-5.42, 1.56, 8.81], [-5.42, 0.0, 11.02], [-4.06, 0.8, 13.27], [-5.44, 1.56, 15.46], [-5.3, 0.25, 18.03], [-1.35, 0.78, 6.65], [-2.71, 1.56, 8.81], [-2.71, 0.0, 11.02], [-1.36, 0.78, 13.26], [-2.71, 1.57, 15.72], [-2.81, -0.59, 17.55], [-2.71, 3.13, 6.65], [-4.06, 3.91, 8.81], [-4.07, 2.35, 11.02], [-2.7, 3.12, 13.27], [-4.04, 3.96, 15.39], [-4.51, 2.72, 17.55], [-5.42, 3.13, 6.65], [-5.42, -3.13, 8.81], [0.0, 0.0, 11.02], [-5.4, 3.12, 13.22], [-5.4, -3.17, 15.38], [-0.27, -0.03, 18.02], [-5.42, -1.57, 6.65], [-1.35, 3.91, 8.81], [-1.36, 2.35, 11.02], [-5.44, -1.58, 13.22], [-1.35, 3.94, 15.46], [-0.79, 2.55, 17.55], [-1.35, 5.48, 6.65], [-1.35, -0.78, 8.81], [-2.71, 4.69, 11.02], [-1.35, 5.48, 13.22], [-1.33, -0.79, 15.46], [-2.54, 4.46, 18.03], [-2.7, 1.56, 31.75], [-1.03, 3.77, 30.28], [-1.62, -0.98, 30.28], [-5.44, 1.9, 30.28], [-0.53, 1.24, 30.57], [-4.06, -0.16, 30.57], [-3.51, 3.6, 30.57], [-4.06, -2.35, 29.3], [-2.7, 1.56, 29.18], [-0.33, 0.17, 27.88], [-5.09, 0.2, 27.88], [-2.68, 4.31, 27.88], [-0.79, 2.69, 27.86], [-2.67, -0.66, 27.87], [-4.63, 2.64, 27.86], [-2.7, 1.56, 26.59], [-4.05, -2.35, 26.58], [-1.01, 3.73, 25.29], [-1.66, -0.99, 25.29], [-5.42, 1.94, 25.29], [-0.52, 1.21, 25.29], [-4.09, -0.15, 25.29], [-3.48, 3.62, 25.29], [-4.05, -2.35, 24.01], [-2.7, 1.56, 24.0], [-0.31, 0.17, 22.69], [-5.1, 0.19, 22.69], [-2.69, 4.32, 22.68], [-0.82, 2.69, 22.72], [-2.65, -0.63, 22.71], [-4.62, 2.62, 22.71], [-2.7, 1.56, 21.38], [-4.06, -2.35, 21.47], [-1.01, 3.72, 20.1], [-1.68, -0.98, 20.09], [-5.41, 1.95, 20.09], [-0.54, 1.24, 20.11], [-4.06, -0.14, 20.12], [-3.5, 3.6, 20.12], [-2.7, 1.56, 18.65]], "relaxed_positions_A": [[-2.71, -1.57, 6.65], [-4.06, -0.78, 8.81], [-4.07, -2.35, 11.02], [-2.71, -1.54, 13.22], [-4.1, -0.79, 15.38], [-4.06, -2.35, 19.05], [-4.06, 0.78, 6.65], [-5.42, 1.56, 8.81], [-5.42, 0.0, 11.02], [-4.06, 0.79, 13.26], [-5.43, 1.56, 15.44], [-5.32, 0.27, 18.03], [-1.35, 0.78, 6.65], [-2.71, 1.56, 8.81], [-2.71, 0.0, 11.02], [-1.36, 0.78, 13.25], [-2.71, 1.56, 15.69], [-2.82, -0.59, 17.56], [-2.71, 3.13, 6.65], [-4.06, 3.91, 8.81], [-4.07, 2.35, 11.02], [-2.7, 3.13, 13.26], [-4.05, 3.94, 15.38], [-4.51, 2.73, 17.56], [-5.42, 3.13, 6.65], [-5.42, -3.13, 8.81], [0.0, 0.0, 11.02], [-5.4, 3.13, 13.22], [-5.4, -3.16, 15.38], [-0.28, -0.06, 18.03], [-5.42, -1.57, 6.65], [-1.35, 3.91, 8.81], [-1.36, 2.35, 11.02], [-5.43, -1.58, 13.22], [-1.35, 3.92, 15.45], [-0.79, 2.54, 17.56], [-1.35, 5.48, 6.65], [-1.35, -0.78, 8.81], [-2.71, 4.69, 11.02], [-1.35, 5.48, 13.23], [-1.34, -0.79, 15.44], [-2.52, 4.47, 18.03], [-2.71, 1.56, 31.78], [-1.04, 3.77, 30.31], [-1.63, -0.99, 30.31], [-5.45, 1.9, 30.31], [-0.54, 1.24, 30.6], [-4.07, -0.16, 30.6], [-3.52, 3.6, 30.6], [-4.06, -2.35, 29.33], [-2.71, 1.56, 29.21], [-0.34, 0.17, 27.91], [-5.09, 0.2, 27.91], [-2.69, 4.31, 27.91], [-0.8, 2.69, 27.89], [-2.68, -0.66, 27.89], [-4.64, 2.64, 27.89], [-2.71, 1.56, 26.61], [-4.06, -2.35, 26.61], [-1.01, 3.73, 25.32], [-1.67, -0.99, 25.32], [-5.43, 1.94, 25.32], [-0.53, 1.21, 25.32], [-4.1, -0.15, 25.32], [-3.49, 3.62, 25.32], [-4.06, -2.35, 24.03], [-2.71, 1.56, 24.02], [-0.32, 0.17, 22.71], [-5.1, 0.19, 22.72], [-2.69, 4.32, 22.72], [-0.83, 2.7, 22.74], [-2.66, -0.64, 22.74], [-4.63, 2.62, 22.74], [-2.7, 1.56, 21.38], [-4.06, -2.35, 21.46], [-1.0, 3.71, 20.16], [-1.7, -0.99, 20.16], [-5.42, 1.96, 20.16], [-0.55, 1.22, 20.08], [-4.08, -0.13, 20.08], [-3.48, 3.59, 20.09], [-2.71, 1.56, 18.64]], "largest_force_eV_per_A": 0.028}, "notes_on_the_results": {"warnings": ["The joined cell has rearranged, moving an atom of Ir in Ir by 1.4 Å, and another search could end elsewhere."]}, "run_times": ["structure search with the learned potential PET-MAD and D3 (82 atoms): 263 s on 16 vCPUs (AMD EPYC).", "r²SCAN+rVV10 relaxation of a slab in our DFT code, 7 runs (40 to 82 atoms): 52 to 369 s each on 16 vCPUs (AMD EPYC).", "r²SCAN+rVV10 single point of a slab in our DFT code, 7 runs (40 to 82 atoms): 53 to 280 s each on 16 vCPUs (AMD EPYC, Intel Xeon)."]}